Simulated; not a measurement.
{"formula": "SrCa2Al6", "space_group": "P6/mmm", "property": "electric field gradients and quadrupole couplings", "method": {"name": "r²SCAN", "program": "dft", "known_error": "In our tests on 74 crystals, 83 quadrupole couplings of various elements lay typically 10% from the measured ones, and within 25% four times in five, though small ones can be far off."}, "notes": ["The gradients are for atoms at rest. Vzz is the tensor's principal value of largest size. A coupling is the size of eQVzz/h, for the isotope's tabulated quadrupole moment Q (Stone, IAEA, INDC(NDS)-0833, 2021)."], "caution": "Some of these results are doubtful; see the notes after them.", "structure": {"cell": {"a": 7.988, "c": 3.942}, "sites": [["Sr", "1a", 0, 0, 0], ["Ca", "2c", "1/3", "2/3", 0], ["Al", "6k", 0.3361, 0, 0.5]], "relaxed_in": "r²SCAN", "starting_structure": "a calculated one from the Alexandria database"}, "values": {"sites": {"Sr": {"Vzz_1e21_V_per_m2": 1.1, "asymmetry": 0.0, "isotope": "87Sr", "quadrupole_coupling_size_MHz": 8.14, "highest_NQR_line_MHz": 1.36}, "Ca": {"Vzz_1e21_V_per_m2": 0.31, "asymmetry": 0.0, "isotope": "43Ca", "quadrupole_coupling_size_MHz": 0.302, "highest_NQR_line_MHz": 0.065}, "Al": {"Vzz_1e21_V_per_m2": 2.88, "asymmetry": 0.27, "Vzz_axis": "along c", "isotope": "27Al", "quadrupole_coupling_size_MHz": 10.2, "highest_NQR_line_MHz": 3.02}}}, "ground_state": {"method": "r²SCAN", "program": "dft", "energy_above_hull_meV_per_atom": 85, "magnetic_order": "none"}, "notes_on_the_results": {"notes": ["By Löwdin's projections, Al's p orbital along the axis of Vzz holds 0.72 electrons, and the two across it 0.80 each on average. These counts move charge from anions to cations, so they compare only between sites with like neighbours, and to about 0.03 electron. In our tests an imbalance of under 0.2 electron followed the gradient poorly.", "At Sr and Ca, a coarser mesh of k-points may change the gradient by up to a quarter, or by 0.04 × 10²¹ V/m² where it is small."]}, "run_times": {"this_property": ["r²SCAN single point with electric field gradients (9 atoms, 2,541 k-points): 10 s on 16 vCPUs (AMD EPYC).", "r²SCAN single point with electric field gradients (9 atoms, 1,024 k-points): 11 s on 4 vCPUs (AMD EPYC).", "r²SCAN single point (9 atoms, 588 k-points): 12 s on 4 vCPUs (AMD EPYC).", "Together these used 4.2 vCPU-minutes."]}}